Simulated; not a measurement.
{"fragment": "Hf(HBr)(NH2)Br2", "formula": "HfH3NBr3", "face": "HfN(100)", "about": "Part of a network of reactions for the thermal atomic layer deposition of HfN on itself. The slab was cut from the crystal at rev-vdW-DF2's lattice (a = 4.529 Å), and is 6.9 Å thick, with its lowest 50% of atoms held and Hf and N outermost. In rev-vdW-DF2 it had the lowest surface energy of 6 endings with the film's own formula, of 6 low-index faces that aren't polar, each in its smallest cell. In rev-vdW-DF2's tests of this slab with Cl, CO and an adatom, a finer k-mesh than the energies' moved an energy of adsorption by up to 0.02 eV (1.1%), a wider cell (where the site was the same) by 0.01 eV (0.6%), and more held layers by 0.07 eV (3.0%), where the percentages are of those energies' mean size. Its low work function can bring the program's warning of density in the vacuum, but 7.5 Å more vacuum moved the energies of NH₃, NH₂ and Br by at most 0.001 eV (0.1% of their binding). Vibrations are taken on a rigid slab, so by the reduced mass the stretch of a bond to one of its N, other than H's, can be a quarter or more too low.", "method": "Plane-wave PAW DFT. rev-vdW-DF2 made the structures and vibrations, from starts that learned potentials proposed, and r²SCAN+rVV10, optB88-vdW and RPBE are single points on those structures. optB88-vdW is close kin to rev-vdW-DF2, so their agreement shows little, and RPBE has no dispersion, so it binds large fragments too weakly. A star marks what is adsorbed. Each fragment is alone in its cell on a clean face, where a film that grows is crowded and rough. Energies are electronic, with no zero-point energy unless they say so. The slab is Hf40N40, with its lowest 40 atoms held, in a cell of 1.03 nm² by 25 Å, with a dipole correction. Its k-mesh is 2×2 shifted for structures and 3×3 for energies, which are extrapolated from a Gaussian smearing of 0.2 eV. Each energy had a search for lower electronic states. rev-vdW-DF2's also tested for a magnet, and the other methods have spin only where it found one. Free molecules and solids were relaxed in rev-vdW-DF2 too, in cells and meshes of their own, and each method has one cutoff for them and the slab. Atoms count as bonded within 1.22 times the sum of their covalent radii plus 0.1 Å, and hollows of different stacking aren't told apart. Wavenumbers are with the slab held still, so by the reduced mass the stretch of a bond to one of its atoms is too low, by up to about half where that atom is much the lighter.", "search": "The learned potential PET-MAD relaxed 112 starts, which were made by docking it at random sites. It then tried 96 changes to the lowest. Another learned potential relaxed 144 more starts. DFT relaxed 5 of the proposed structures.", "known_errors": ["Against 9 binding energies of H, O and small molecules on Ru, Rh and Ir, derived from measurements, the mean absolute error was 0.33 eV (29% of the mean size) in rev-vdW-DF2, 0.49 (43%) in r²SCAN+rVV10, 0.33 (29%) in optB88-vdW and 0.29 (25%) in RPBE. In rev-vdW-DF2, all of them were too strong. RPBE's error is mostly that of NH₃ and two alkanes, which it binds too weakly or not at all. In rev-vdW-DF2, 7 differences between them of over 0.2 eV (0.61 on average) were 25% off, and 100% had the right sign. So rev-vdW-DF2 missed our pass mark (0.2 eV and 25%, with differences under 50% off and 85% right in sign). Trends between faces are barely tested. No measured case had a halogen, a precursor or a large ligand, or was on Mo or a compound.", "In all 26 whole reactions that were checked against tabulated enthalpies (of metal halides, carbonyls and RuO₄), all four methods put the way from the gaseous precursor to the film too far uphill, by a mean 1.6 to 1.9 eV a molecule (47% to 57% of the mean size). Their spread doesn't show this error, and how it's shared among the steps is unknown.", "A random 75 early fragments were searched again, about three times as hard and from another seed. In rev-vdW-DF2 that found a state over 0.1 eV lower (3% of a mean formation energy) in 6 of them, by at most 0.8 eV. The larger ones among them had had about 50 to 65 starts on PET-MAD, where later ones have 112."], "first_starts_that_became_something_else_on_PET-MAD": {"Hf(NH2)Br3* + H*": 74, "HfH(NH2)Br3*": 5, "Hf(NH2)Br2* + Br* + H*": 4, "Hf(NH3)Br3*": 2, "others": 3}, "formation_energy_eV": {"reaction": "Hf(solid) + 3 HBr(g) + NH3(g) → Hf(HBr)(NH2)Br2* + 1.5 H2(g)", "rev-vdW-DF2": -6.8, "r²SCAN+rVV10": -7.72, "optB88-vdW": -7.22, "RPBE": -4.91, "range": "2.81 eV, 42% of their mean size (0.92 eV without RPBE)", "signs": "agree"}, "in_rev-vdW-DF2": {"bonded": "Hf to 4 Hf and 1 N; Br to 1 Hf (×3); N to 1 Hf", "bonds_to_the_slab_Å": {"Hf1–N(s)": [2.14], "Hf1–Hf(s)": [3.12, 3.19, 3.21, 3.23], "Br2–Hf(s)": [2.98], "Br4–Hf(s)": [2.79], "Br5–Hf(s)": [2.78], "N6–Hf(s)": [2.25]}, "own_bonds_Å": {"Hf1–Br2": 2.63, "Hf1–Br4": 2.65, "Hf1–Br5": 2.65, "Hf1–N6": 2.23, "N6–H7": 1.02, "N6–H8": 1.02}, "bader_charge_e": -0.84, "bader_charges_e": {"Hf1": 1.79, "Br2": -0.55, "H3": -0.15, "Br4": -0.66, "Br5": -0.66, "N6": -1.33, "H7": 0.35, "H8": 0.35}, "work_function_eV": {"clean": 2.87, "with_it": 3.85}, "d_band_centre_of_the_bonded_atoms_when_clean_eV": 1.44, "moment_of_the_cell_μB": 0.67, "largest_move_of_a_slab_atom_Å": 0.16, "wavenumbers_cm-1": "34i 38 53 53 74 85 90 111 118 145 163 180 184 198 304 356 445 526 564 665 680 1486 3349 3424", "structure_Å": "Hf1 0.00 0.00 2.17; Br2 2.25 -1.14 2.93; H3 2.40 -1.53 4.82; Br4 -1.29 -2.24 2.74; Br5 1.03 2.38 2.73; N6 -1.98 1.01 2.27; H7 -1.96 1.94 2.72; H8 -2.71 0.46 2.73; Hf(s) -2.14 1.09 0.02; Hf(s) 0.96 2.12 -0.03; Hf(s) 1.99 -0.98 -0.03; Hf(s) -1.11 -2.02 -0.03; N(s) -0.09 0.06 0.03"}, "doubts": ["Some of these results are doubtful; see the notes after them."], "notes_on_the_results": {"doubts": ["It has a force of 0.36 eV/Å in the run that gave its energy.", "In DFT 4 of its 5 starts didn't stay whole, and the lowest of those became Hf(NH2)Br3* + H*, so this minimum may be a high and short-lived one, whose energy is no guide to how strongly the face binds it."]}, "run_times": ["a search for a fragment's poses with the learned potential PET-MAD (88 atoms): 447 s on 16 vCPUs (Intel Xeon).", "relaxations with a learned potential, and not DFT (88 atoms): 34 s on one shared H100.", "rev-vdW-DF2 relaxation of a slab, 7 runs (80 to 88 atoms): 41 to 3,607 s each on 16 vCPUs (AMD EPYC, Intel Xeon).", "rev-vdW-DF2 single point on a slab, with a search for lower electronic states, 3 runs (80 to 88 atoms): 50 to 1,601 s each on 16 vCPUs (AMD EPYC, Intel Xeon).", "r²SCAN+rVV10 single point on a slab, with a search for lower electronic states, 2 runs (80 to 88 atoms): 185 to 1,420 s each on 16 vCPUs (AMD EPYC, Intel Xeon).", "optB88-vdW single point on a slab, with a search for lower electronic states, 2 runs (80 to 88 atoms): 68 to 313 s each on 16 vCPUs (AMD EPYC).", "RPBE single point on a slab, with a search for lower electronic states, 2 runs (80 to 88 atoms): 60 to 460 s each on 16 vCPUs (AMD EPYC, Intel Xeon).", "rev-vdW-DF2 force constants of an adsorbate by finite differences in the DFT code, 2 runs (88 atoms): 593 to 797 s each on 16 vCPUs (Intel Xeon)."]}